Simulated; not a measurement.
{"formula": "SrAs2O6", "space_group": "P-31m", "property": "surface energy and band edges", "of": {"face": "(1 0 -1 0)", "termination": "half a plane of SrO2, with As at 1.41 Å beneath it as cut"}, "method": {"name": "r²SCAN on a slab, with HSE06 for the band edges that are marked so", "program": "dft", "known_error": "In our tests on ten faces, ionisation energies were on average 0.4 eV off in HSE06 and 0.8 in r²SCAN, and up to 1.1 and 1.7 too low (MgO), and seven faces' affinities 0.3 and 0.4 eV off on average, and up to 0.9 and 1.2; the surface energy is untested."}, "notes": ["The band edges are the crystal's own, and leave out the face's states in the gap.", "The cut leaves half of one plane on each side, and a face that ends in a whole plane can have very different values.", "The cut breaks 7.5 As–O (1.84 Å) and 7.5 Sr–O (2.52 Å) bonds per nm², for the two new faces together.", "The slab is bare and stoichiometric. A learned potential (PET-OMat) chose its cut and starting positions, from which r²SCAN relaxed it, with its middle held. A reconstruction may have been missed.", "The remaining notes are on the crystal's structure and ground state.", "The gap in r²SCAN is typically 20 to 30% too narrow, by our tests."], "structure": {"cell": {"a": 4.871, "c": 5.461}, "sites": [["Sr", "1a", 0, 0, 0], ["As", "2d", "1/3", "2/3", 0.5], ["O", "6k", 0.3829, 0, 0.31]], "relaxed_in": "r²SCAN", "starting_structure": "a calculated one from the Materials Project", "slab": {"atoms": 90, "thickness_A": 21.1, "surface_cell": {"a": 4.87, "b": 10.92, "gamma": 90.0}}}, "values": {"surface_energy_J_per_m2": 0.99, "ionisation_energy_eV": 7.02, "electron_affinity_eV": 2.62, "ionisation_energy_hse06_eV": 7.88, "electron_affinity_hse06_eV": 2.29, "gap_at_face_eV": 3.78, "filled_surface_states_above_valence_top_eV": 0.62, "tensile_surface_stress_averaged_over_directions_N_per_m": 0.2, "outer_atoms_move_out_from_slab_middle_A": {"O": 0.0, "Sr": -0.09}}, "ground_state": {"method": "r²SCAN", "program": "dft", "energy_above_hull_meV_per_atom": 0, "magnetic_order": "none"}, "notes_on_the_results": {"notes": ["Another cut of this face gives 0.96 J/m²."]}, "run_times": {"this_property": ["The learned potential PET-OMat, first guess at the structure, which DFT may not use (9 atoms): 8 s on 4 vCPUs (AMD EPYC).", "The learned potential PET-OMat, screening and relaxations of candidate slabs, 3 runs (at most 128 atoms): from 80 s (1 face) to 9.4 min (13 faces) on 16 vCPUs, summing to 13 min.", "r²SCAN relaxation in a fixed cell, 8 runs (cell with vacuum): from 11 s (27 atoms, 12 k-points, 5 steps) to 75 s (90 atoms, 8 k-points, 6 steps) on 16 vCPUs, summing to 4.5 min.", "r²SCAN single point, 9 runs: from 6 s (9 atoms, 120 k-points) to 30 s (45 atoms, 6 k-points, cell with vacuum) on 4 vCPUs, summing to 2.5 min.", "r²SCAN single point, 7 runs (cell with vacuum): from 15 s (54 atoms, 6 k-points) to 51 s (90 atoms, 10 k-points) on 16 vCPUs, summing to 3.4 min.", "r²SCAN single point with band energies, 4 runs (cell with vacuum): from 44 s (45 atoms, 20 k-points, bands at 38 k-points) to 1.8 min (72 atoms, 12 k-points, bands at 22 k-points) on 16 vCPUs, summing to 5.0 min.", "r²SCAN single point with band energies, 2 runs (9 atoms, bands at 1 k-point): 5 s (4×4×4 k-mesh) and 8 s (81 k-points) on 4 vCPUs (AMD EPYC).", "HSE06 single point with band energies (9 atoms, 4×4×4 k-mesh, bands at 5 k-points): 9 s on 16 vCPUs (AMD EPYC).", "HSE06 single point, 4 runs (cell with vacuum): from 2.0 min (27 atoms, 9 k-points) to 11 min (54 atoms, 6 k-points) on 16 vCPUs (AMD EPYC), summing to 25 min.", "Together these used 14 vCPU-hours.", "These runs were for 4 cuts of its faces together."]}}